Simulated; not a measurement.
{"formula": "Pr2NiO4", "space_group": "Cmce", "property": "electric field gradients and quadrupole couplings", "method": {"name": "r²SCAN+U (U = 2.4 eV on Ni)", "program": "our DFT code", "known_error": "In our tests on 74 crystals, none a known magnet or with a U, 83 quadrupole couplings lay typically 10% from the measured ones, but small ones can be far off, and in four salts with nearly degenerate d orbitals Fe's Mössbauer splittings were mostly 1.6 to 3 times too large."}, "notes": ["The gradients are for atoms at rest. Vzz is the tensor's principal value of largest size. A coupling is the size of eQVzz/h, for the isotope's tabulated quadrupole moment Q (Stone, IAEA, INDC(NDS)-0833, 2021). A site's number counts its element's sites in the structure's order.", "The gradient at Ni is less sure than the known error says. In our repeats of gradients over 0.3 × 10²¹ V/m² that passed our other checks, our DFT code's and VASP's sizes differed by over a quarter at 17 of 48 sites of Ni and 12 of 44 of Ir, against 4% of all others.", "The gradients are those of the magnetic state, whose order, uneven filling of the orbitals or slight distortion can give a site a gradient or an asymmetry that the structure's symmetry forbids. Where it makes a site's atoms differ, the largest is given. An NQR line leaves out the hyperfine field of that order, which would split it.", "Any hyperfine field from the 4f moments of Pr is left out.", "The remaining notes are on the crystal's structure and ground state.", "Pr is calculated as trivalent, with its 4f electrons held in the core, so their moment and levels are left out. Its PAW file is pslibrary's, regenerated with an added f projector that was set by agreement with VASP.", "Pr's filled 4f level can really lie above the anions' bands, and narrow the gap greatly.", "In our tests on oxides of divalent Mn or Ni, the gap in r²SCAN with a U was mostly too narrow, by up to 1.8 eV.", "r²SCAN+U can choose the wrong magnetic order, or give one to a crystal that really has none."], "structure": {"cell": {"a": 5.401, "b": 12.328, "c": 5.614}, "sites": [["Pr", "8f", 0, 0.1362, 0.4849], ["Ni", "4a", 0, 0, 0], ["O", "8e", 0.25, 0.4849, 0.25], ["O", "8f", 0, 0.1775, 0.0576]], "relaxed_in": "r²SCAN+U (U = 2.4 eV on Ni)", "starting_structure": "a measured one from the Crystallography Open Database"}, "values": {"sites": {"Pr": {"Vzz_1e21_V_per_m2": null}, "Ni": {"Vzz_1e21_V_per_m2": 10.3, "asymmetry": 0.02, "isotope": "61Ni", "quadrupole_coupling_size_MHz": 40.3, "highest_NQR_line_MHz": 20.1}, "O1": {"Vzz_1e21_V_per_m2": 3.33, "asymmetry": 0.29, "Vzz_axis": "at 13° to its shortest bond (to Ni)", "isotope": "17O", "quadrupole_coupling_size_MHz": 2.06, "highest_NQR_line_MHz": 0.608}, "O2": {"Vzz_1e21_V_per_m2": 1.01, "asymmetry": 0.41, "Vzz_axis": "along a", "isotope": "17O", "quadrupole_coupling_size_MHz": 0.624, "highest_NQR_line_MHz": 0.181}}}, "ground_state": {"method": "r²SCAN+U", "program": "our DFT code", "energy_above_hull_meV_per_atom": 11, "magnetic_order_without_4f_moments": "antiferromagnetic"}, "notes_on_the_results": {"notes": ["In 10²¹ V/m², Vzz comes out as −14.6 (asymmetry 0.24) at Pr. That isn't given as a value, since the 4f electrons are frozen as a round shell, which leaves out their own gradient.", "By Löwdin's projections, O1's p orbital along the axis of Vzz holds 1.68 electrons, and the two across it 1.71 each on average; O2's p orbital along the axis of Vzz holds 1.67 electrons, and the two across it 1.68 each on average. These counts move charge from anions to cations, so they compare only between sites with like neighbours, and to about 0.03 electron. In our tests an imbalance of under 0.2 electron followed the gradient poorly."]}, "run_times": {"this_property": ["Our DFT code, r²SCAN+U single point with electric field gradients (14 atoms, 200 k-points, spin-polarised): 26 s on 16 vCPUs (AMD EPYC).", "Our DFT code, r²SCAN+U single point (14 atoms, 200 k-points, spin-polarised): 29 s on 16 vCPUs (AMD EPYC).", "Together these used 15 vCPU-minutes."]}}